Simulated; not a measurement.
{"series": "Core levels after a step on α-cristobalite SiO₂(101) with 4.9 single silanols per nm²: first HfCl₄ binds at O–H and loses Cl as HCl; then H₂O replaces the grafted group's Cl with OH, releasing HCl (three times); and in this step a precursor of Si binds at the grafted group's O–H and loses NMe₂ as HNMe₂", "what_changes": "the rest of the precursor", "about": "These values are gathered from the members' own records, and the series may have further members that aren't given here. A pair of members is compared in the methods that have both. The methods disagree on it if two put it in opposite orders, each by more than any stated margin, and it's otherwise too close to tell if one is within that margin. Signs are counted likewise. A percentage is null where the mean size is within the margin. Agreement between methods doesn't show that they're right.", "quantities": [{"quantity": "Hf 4f7/2 binding energy from the clean face's vacuum level, in eV", "methods_and_checks": ["Plane-wave PAW DFT in VASP 6.6.1, as the difference of total energies with and without a core hole, corrected on a surface for the hole's periodic images. Each functional takes the same structure, which r²SCAN+rVV10 in our DFT code relaxed, mostly from a learned potential's proposal. Each element's binding energies are tied to one measured line, so the functionals' agreement on their size shows little, and it's their changes between members that test them. The runs have a frozen core, and on our test molecules r²SCAN's 2p shifts of Al, Si, P and S were on average 6 to 7% larger than all-electron PySCF's, by up to 0.6 eV, and some metals' were off by as large a share or more. A small shift whose initial- and final-state parts nearly cancel can be off by a larger one. A member with unlike atoms of an element gives the sort that its note names. Unless the quantity names an element, that atom can be of another element from one member to the next, as the one that binds comes first. Outside metals each face has its own zero, its vacuum level, so a change of binding energy between faces includes that of their potentials, and spectra wouldn't show it as it stands. Members can differ in their site and coverage, and their own records have the known errors."], "members": [{"member": "SiH(NMe₂)₃", "note": "4f7/2 of Hf in C4H15HfN2O3Si, bonded to 3 O and N, and to 2 O of the surface; its sort is unchecked against measurements", "r²SCAN": 22.57, "HSE06": 22.57, "PBEsol": 22.19}, {"member": "SiMe₃(NMe₂)", "note": "4f7/2 of Hf in C3H12HfO3Si, bonded to 3 O, and to 2 O of the surface; its sort is unchecked against measurements", "r²SCAN": 22.5, "HSE06": 22.51, "PBEsol": 22.12}], "agreement": {"margin": 0.1, "all methods": {"on_each_member's_sign": {"agree": 2, "disagree": 0}, "on_each_pair's_order": {"agree": 0, "disagree": 0, "too_close_to_tell": 1}}, "HSE06 against r²SCAN": {"on_each_member's_sign": {"agree": 2, "disagree": 0}, "on_each_pair's_order": {"agree": 0, "disagree": 0, "too_close_to_tell": 1}, "mean_difference": 0.005, "mean_absolute_difference_as_percent_of_the_mean_size": 0.0, "mean_absolute_difference_in_changes_between_members_as_percent_of_their_mean_size": null}, "PBEsol against r²SCAN": {"on_each_member's_sign": {"agree": 2, "disagree": 0}, "on_each_pair's_order": {"agree": 0, "disagree": 0, "too_close_to_tell": 1}, "mean_difference": -0.38, "mean_absolute_difference_as_percent_of_the_mean_size": 1.7, "mean_absolute_difference_in_changes_between_members_as_percent_of_their_mean_size": null}}}, {"quantity": "Si 2p3/2 binding energy from the clean face's vacuum level, in eV", "methods_and_checks": ["Plane-wave PAW DFT in VASP 6.6.1, as the difference of total energies with and without a core hole, corrected on a surface for the hole's periodic images. Each functional takes the same structure, which r²SCAN+rVV10 in our DFT code relaxed, mostly from a learned potential's proposal. Each element's binding energies are tied to one measured line, so the functionals' agreement on their size shows little, and it's their changes between members that test them. The runs have a frozen core, and on our test molecules r²SCAN's 2p shifts of Al, Si, P and S were on average 6 to 7% larger than all-electron PySCF's, by up to 0.6 eV, and some metals' were off by as large a share or more. A small shift whose initial- and final-state parts nearly cancel can be off by a larger one. A member with unlike atoms of an element gives the sort that its note names. Unless the quantity names an element, that atom can be of another element from one member to the next, as the one that binds comes first. Outside metals each face has its own zero, its vacuum level, so a change of binding energy between faces includes that of their potentials, and spectra wouldn't show it as it stands. Members can differ in their site and coverage, and their own records have the known errors."], "members": [{"member": "SiH(NMe₂)₃", "note": "2p3/2 of Si in C4H15HfN2O3Si, bonded to H, O and 2 N; its sort is unchecked against measurements", "r²SCAN": 107.15, "HSE06": 107.22, "PBEsol": 107.03}, {"member": "SiMe₃(NMe₂)", "note": "2p3/2 of Si in C3H12HfO3Si, bonded to O and 3 C; its sort is unchecked against measurements", "r²SCAN": 106.55, "HSE06": 106.6, "PBEsol": 106.47}], "agreement": {"margin": 0.1, "all methods": {"on_each_member's_sign": {"agree": 2, "disagree": 0}, "on_each_pair's_order": {"agree": 1, "disagree": 0}}, "HSE06 against r²SCAN": {"on_each_member's_sign": {"agree": 2, "disagree": 0}, "on_each_pair's_order": {"agree": 1, "disagree": 0}, "mean_difference": 0.06, "mean_absolute_difference_as_percent_of_the_mean_size": 0.1, "mean_absolute_difference_in_changes_between_members_as_percent_of_their_mean_size": 3.3}, "PBEsol against r²SCAN": {"on_each_member's_sign": {"agree": 2, "disagree": 0}, "on_each_pair's_order": {"agree": 1, "disagree": 0}, "mean_difference": -0.1, "mean_absolute_difference_as_percent_of_the_mean_size": 0.1, "mean_absolute_difference_in_changes_between_members_as_percent_of_their_mean_size": 6.7}}}, {"quantity": "O 1s binding energy from the clean face's vacuum level, in eV", "methods_and_checks": ["Plane-wave PAW DFT in VASP 6.6.1, as the difference of total energies with and without a core hole, corrected on a surface for the hole's periodic images. Each functional takes the same structure, which r²SCAN+rVV10 in our DFT code relaxed, mostly from a learned potential's proposal. Each element's binding energies are tied to one measured line, so the functionals' agreement on their size shows little, and it's their changes between members that test them. The runs have a frozen core, and on our test molecules r²SCAN's 2p shifts of Al, Si, P and S were on average 6 to 7% larger than all-electron PySCF's, by up to 0.6 eV, and some metals' were off by as large a share or more. A small shift whose initial- and final-state parts nearly cancel can be off by a larger one. A member with unlike atoms of an element gives the sort that its note names. Unless the quantity names an element, that atom can be of another element from one member to the next, as the one that binds comes first. Outside metals each face has its own zero, its vacuum level, so a change of binding energy between faces includes that of their potentials, and spectra wouldn't show it as it stands. Members can differ in their site and coverage, and their own records have the known errors."], "members": [{"member": "SiH(NMe₂)₃", "note": "1s of O in C4H15HfN2O3Si, bonded to H and Hf; its sort is unchecked against measurements", "r²SCAN": 537.59, "HSE06": 537.56, "PBEsol": 537.61}, {"member": "SiMe₃(NMe₂)", "note": "1s of O in C3H12HfO3Si, bonded to H, Si and Hf; its sort is unchecked against measurements", "r²SCAN": 538.29, "HSE06": 538.28, "PBEsol": 538.21}], "agreement": {"margin": 0.1, "all methods": {"on_each_member's_sign": {"agree": 2, "disagree": 0}, "on_each_pair's_order": {"agree": 1, "disagree": 0}}, "HSE06 against r²SCAN": {"on_each_member's_sign": {"agree": 2, "disagree": 0}, "on_each_pair's_order": {"agree": 1, "disagree": 0}, "mean_difference": -0.02, "mean_absolute_difference_as_percent_of_the_mean_size": 0.0, "mean_absolute_difference_in_changes_between_members_as_percent_of_their_mean_size": 2.9}, "PBEsol against r²SCAN": {"on_each_member's_sign": {"agree": 2, "disagree": 0}, "on_each_pair's_order": {"agree": 1, "disagree": 0}, "mean_difference": -0.03, "mean_absolute_difference_as_percent_of_the_mean_size": 0.0, "mean_absolute_difference_in_changes_between_members_as_percent_of_their_mean_size": 14.3}}}, {"quantity": "C 1s binding energy from the clean face's vacuum level, in eV", "methods_and_checks": ["Plane-wave PAW DFT in VASP 6.6.1, as the difference of total energies with and without a core hole, corrected on a surface for the hole's periodic images. Each functional takes the same structure, which r²SCAN+rVV10 in our DFT code relaxed, mostly from a learned potential's proposal. Each element's binding energies are tied to one measured line, so the functionals' agreement on their size shows little, and it's their changes between members that test them. The runs have a frozen core, and on our test molecules r²SCAN's 2p shifts of Al, Si, P and S were on average 6 to 7% larger than all-electron PySCF's, by up to 0.6 eV, and some metals' were off by as large a share or more. A small shift whose initial- and final-state parts nearly cancel can be off by a larger one. A member with unlike atoms of an element gives the sort that its note names. Unless the quantity names an element, that atom can be of another element from one member to the next, as the one that binds comes first. Outside metals each face has its own zero, its vacuum level, so a change of binding energy between faces includes that of their potentials, and spectra wouldn't show it as it stands. Members can differ in their site and coverage, and their own records have the known errors."], "members": [{"member": "SiH(NMe₂)₃", "note": "1s of C in C4H15HfN2O3Si, bonded to 3 H and N; the mean of 1 at 291.01 and 3 at 291.74 in r²SCAN; its sort is unchecked against measurements", "r²SCAN": 291.56, "HSE06": 291.6, "PBEsol": 291.49}, {"member": "SiMe₃(NMe₂)", "note": "1s of C in C3H12HfO3Si, bonded to 3 H and Si; its sort is unchecked against measurements", "r²SCAN": 289.56, "HSE06": 289.6, "PBEsol": 289.56}], "agreement": {"margin": 0.1, "all methods": {"on_each_member's_sign": {"agree": 2, "disagree": 0}, "on_each_pair's_order": {"agree": 1, "disagree": 0}}, "HSE06 against r²SCAN": {"on_each_member's_sign": {"agree": 2, "disagree": 0}, "on_each_pair's_order": {"agree": 1, "disagree": 0}, "mean_difference": 0.04, "mean_absolute_difference_as_percent_of_the_mean_size": 0.0, "mean_absolute_difference_in_changes_between_members_as_percent_of_their_mean_size": 0.0}, "PBEsol against r²SCAN": {"on_each_member's_sign": {"agree": 2, "disagree": 0}, "on_each_pair's_order": {"agree": 1, "disagree": 0}, "mean_difference": -0.035, "mean_absolute_difference_as_percent_of_the_mean_size": 0.0, "mean_absolute_difference_in_changes_between_members_as_percent_of_their_mean_size": 3.5}}}, {"quantity": "shift from the substrate's own line, of a surface atom that the species has changed, in eV", "methods_and_checks": ["Plane-wave PAW DFT in VASP 6.6.1, as the difference of total energies with and without a core hole, corrected on a surface for the hole's periodic images. Each functional takes the same structure, which r²SCAN+rVV10 in our DFT code relaxed, mostly from a learned potential's proposal. Each element's binding energies are tied to one measured line, so the functionals' agreement on their size shows little, and it's their changes between members that test them. The runs have a frozen core, and on our test molecules r²SCAN's 2p shifts of Al, Si, P and S were on average 6 to 7% larger than all-electron PySCF's, by up to 0.6 eV, and some metals' were off by as large a share or more. A small shift whose initial- and final-state parts nearly cancel can be off by a larger one. A member with unlike atoms of an element gives the sort that its note names. Unless the quantity names an element, that atom can be of another element from one member to the next, as the one that binds comes first. Outside metals each face has its own zero, its vacuum level, so a change of binding energy between faces includes that of their potentials, and spectra wouldn't show it as it stands. Members can differ in their site and coverage, and their own records have the known errors."], "members": [{"member": "SiH(NMe₂)₃", "note": "1s of surface O bonded to Si, and to Hf of the species; its sort is unchecked against measurements", "r²SCAN": -1.11, "HSE06": -1.12, "PBEsol": -1.05}, {"member": "SiMe₃(NMe₂)", "note": "1s of surface O bonded to Si, and to Hf of the species; its sort is unchecked against measurements", "r²SCAN": -1.19, "HSE06": -1.16, "PBEsol": -1.12}], "agreement": {"margin": 0.1, "all methods": {"on_each_member's_sign": {"agree": 2, "disagree": 0}, "on_each_pair's_order": {"agree": 0, "disagree": 0, "too_close_to_tell": 1}}, "HSE06 against r²SCAN": {"on_each_member's_sign": {"agree": 2, "disagree": 0}, "on_each_pair's_order": {"agree": 0, "disagree": 0, "too_close_to_tell": 1}, "mean_difference": 0.01, "mean_absolute_difference_as_percent_of_the_mean_size": 1.7, "mean_absolute_difference_in_changes_between_members_as_percent_of_their_mean_size": null}, "PBEsol against r²SCAN": {"on_each_member's_sign": {"agree": 2, "disagree": 0}, "on_each_pair's_order": {"agree": 0, "disagree": 0, "too_close_to_tell": 1}, "mean_difference": 0.065, "mean_absolute_difference_as_percent_of_the_mean_size": 5.7, "mean_absolute_difference_in_changes_between_members_as_percent_of_their_mean_size": null}}}]}